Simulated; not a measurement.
{"formula": "NpAuGa", "space_group": "P6_3/mmc", "property": "electric field gradients and quadrupole couplings", "method": {"name": "r²SCAN", "program": "dft", "known_error": "These runs use the DFT code's usual PAW data, as the ground state did."}, "notes": ["The gradients are for atoms at rest. Vzz is the tensor's principal value of largest size. A coupling is the size of eQVzz/h, for the isotope's tabulated quadrupole moment Q (Stone, IAEA, INDC(NDS)-0833, 2021).", "Spin–orbit coupling is left out, which can move the gradients at and beside Np and Au. In our tests it moved some heavy elements' by next to nothing, and Bi's in Bi₂Se₃ by over half.", "The gradients are those of the magnetic state, whose order, uneven filling of the orbitals or slight distortion can give a site a gradient or an asymmetry that the structure's symmetry forbids. Where it makes a site's atoms differ, the largest is given. An NQR line leaves out the hyperfine field of that order, which would split it.", "The remaining notes are on the crystal's structure and ground state.", "A partly filled 5f shell has several states in r²SCAN, and a calculation can end in one that is up to 0.1 eV per atom above the lowest, with another gap and another ranking of the magnetic orders. In our tests, r²SCAN's volumes for metals with moments on uranium, plutonium or americium ran from 6% too small to 15% too large.", "The ground state's moments on neptunium are the spins alone, without the orbital moments that spin–orbit coupling brings. The real moments on neptunium, and their order, may be quite different, and in many such metals they vanish.", "DFT can miss strong correlation in the 5f bands of neptunium, so the real states at the Fermi level may be quite different.", "r²SCAN can give a metal moments that are too large, or that the real one lacks, and can choose the wrong order."], "caution": "Some of these results are doubtful; see the notes after them.", "structure": {"cell": {"a": 4.548, "c": 7.304}, "sites": [["Np", "2a", 0, 0, 0], ["Au", "2c", "1/3", "2/3", 0.25], ["Ga", "2d", "1/3", "2/3", 0.75]], "relaxed_in": "r²SCAN", "starting_structure": "a calculated one from the Open Quantum Materials Database"}, "values": {"sites": {"Np": {"Vzz_1e21_V_per_m2": null}, "Au": {"Vzz_1e21_V_per_m2": 33.0, "asymmetry": 0.04, "Vzz_axis": "along c", "isotope": "197Au", "quadrupole_coupling_size_MHz": 436, "highest_NQR_line_MHz": 218}, "Ga": {"Vzz_1e21_V_per_m2": 9.57, "asymmetry": 0.02, "isotope": "69Ga", "quadrupole_coupling_size_MHz": 39.6, "highest_NQR_line_MHz": 19.8}}}, "ground_state": {"method": "r²SCAN", "program": "dft", "energy_above_hull_meV_per_atom": 25, "magnetic_order": "antiferromagnetic"}, "notes_on_the_results": {"notes": ["In 10²¹ V/m², Vzz comes out as −1.86 (asymmetry 0.51) at Np. That isn't given as a value, since the f shell may be partly filled, and this calculation can't be relied on for which of its orbitals are filled.", "By Löwdin's projections in the DFT code, Au's d orbitals hold 9.47 electrons, and dxy + dx²−y² − (dxz + dyz)/2 − dz² is −0.07, with z along the axis of Vzz. These counts move charge from anions to cations, so they compare only between sites with like neighbours, and to about 0.03 electron. A positive imbalance makes Vzz more positive, but uneven p orbitals, which aren't counted, often outweigh it.", "The gradient at Au is less sure than the known error says. Those of linear gold(I) were 11 to 38% too small, and those of square-planar gold(III) up to 1.9 mm/s off, most of all where the measured one is near zero.", "At Ga, a coarser mesh of k-points may change the gradient by up to a quarter, or by 0.04 × 10²¹ V/m² where it is small.", "The remaining notes are on the crystal's structure and ground state.", "The crystal's relaxation moved far from the starting structure.", "In its magnetic order, a distortion shifts atoms by up to 0.02 Å, which is averaged out in the structure that is given."]}, "run_times": {"this_property": ["r²SCAN single point with electric field gradients (12 atoms, 672 k-points, spin-polarised): 45 s on 16 vCPUs (Intel Xeon).", "r²SCAN single point with electric field gradients on a coarser k-mesh as a check (12 atoms, 320 k-points, spin-polarised): 4.1 min on 4 vCPUs (Intel Xeon).", "r²SCAN single point (12 atoms, 320 k-points, spin-polarised): 69 s on 16 vCPUs (Intel Xeon).", "Together these used 47 vCPU-minutes."]}}